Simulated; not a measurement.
{"formula": "HfRuIrAl", "space_group": "F-43m", "property": "band gap under pressure", "method": {"name": "r²SCAN, from cells of slightly less and more volume with the shape and atoms relaxed, at 0 K", "program": "dft", "known_error": "In our tests of r²SCAN on nine mostly stiff crystals without moments, the gap's dE/d ln V was on average 1.0 eV from the measured one and its dE/dP 7 meV per GPa, though a soft crystal's error per GPa can be many times that."}, "notes": ["The remaining notes are on the crystal's structure and ground state.", "The ground state's two gaps alone don't show whether spin–orbit coupling has inverted the bands.", "In an intermetallic compound, boride, carbide or silicide of a transition metal, the gap in r²SCAN can be too wide as well as too narrow."], "caution": "Some of these results are doubtful; see the notes after them.", "values": {"gap_slope_with_pressure_meV_per_GPa": 6.1, "gap_slope_with_log_volume_eV": -1.41, "least_direct_gap_slope_with_log_volume_eV": -1.6, "hydrostatic_bulk_modulus_GPa": 230}, "structure": {"cell": {"a": 6.249}, "sites": [["Hf", "4a", 0, 0, 0], ["Ru", "4c", 0.25, 0.25, 0.25], ["Ir", "4d", 0.75, 0.75, 0.75], ["Al", "4b", 0.5, 0.5, 0.5]], "relaxed_in": "r²SCAN", "starting_structure": "a calculated one from the Alexandria database"}, "ground_state": {"method": "r²SCAN", "program": "dft", "energy_above_hull_meV_per_atom": 0, "band_gap_eV": 0.16, "band_gap_with_spin_orbit_eV": 0.08, "magnetic_order": "none"}, "notes_on_the_results": {"notes": ["With 1% less and more volume (steps of 0.01 in ln V), and the shape and atoms relaxed, the pressure changes by +2.35 and −2.25 GPa, which is a bulk modulus of 230 GPa.", "The r²SCAN gap changes by +14 meV when squeezed and by −14 meV when stretched, so dE/d ln V is −1.41 eV and dE/dP is 6.1 meV per GPa.", "The least direct gap changes by +16 meV when squeezed and by −16 meV when stretched, so its dE/d ln V is −1.60 eV and its dE/dP is 6.9 meV per GPa.", "Spin–orbit coupling more than halves the gap in r²SCAN, so these values, which leave it out, may be far off."]}, "run_times": {"this_property": ["r²SCAN relaxation in a fixed cell, 3 runs (4 atoms, 9×9×9 k-mesh, 1 step): 9 to 10 s each on 4 vCPUs (AMD EPYC), summing to 29 s.", "r²SCAN single point with band energies, 2 runs (4 atoms, 7×7×7 k-mesh, bands at 73 k-points): 9 s each on 4 vCPUs (AMD EPYC).", "Together these used 3.1 vCPU-minutes."]}}